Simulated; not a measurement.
{"formula": "Ba2Mg5Zn4", "space_group": "C2/m", "property": "orbital make-up of the electronic states", "method": {"name": "r²SCAN, with Löwdin's projections of the states", "program": "our DFT code", "known_error": "In our tests on 61 crystals, our DFT code and VASP agreed within 0.05 eV on a centre and 1 point on a share nine times in ten, but another choice of orbitals often changes a share by 10 to 60% of itself, and typically moves a centre by 0.1 eV, or by 0.3 for an early metal's d and 0.7 for a metal's p."}, "notes": ["Our DFT code projects the states on free atoms' orbitals, made orthogonal by Löwdin's method, and our own script averages over energy, so counts and shares are approximate.", "A shell's centre is the mean energy of the middle 80% of its filled states, over all its element's atoms, and its marks are the means around their 10% and 90% points. Its count includes its share of the bonds, so a formally empty shell has one too.", "In our tests against measurement (in arXiv:1505.05245 and arXiv:2007.11150), r²SCAN put the d states of Zn and Cd 1.6 to 3.2 eV too high.", "Energies are from the Fermi level, and states are counted down to −17 eV. A shell may have gaps between its marks, so its centre is a mean and needn't be a level. Weight in a distant band can pull a mark far out, and the centre too.", "Densities of states are of both spins, and are converged to about 5%, except beside narrow peaks and in dips. Those at the Fermi level are averaged over about 0.1 eV, so beside a steep edge they take in its tail.", "The empty d shell of Ba is projected on for the shares, and not for the counts.", "The d shell of Ba is wide enough to take in part of the neighbours' states, so its weight at the Fermi level can be too high.", "These states are calculated without spin–orbit coupling, which would split Ba 5p."], "caution": "Some of these results are doubtful; see the notes after them.", "structure": {"cell": {"a": 13.521, "b": 6.373, "c": 8.57, "beta": 126.42}, "sites": [["Ba", "4i", 0.2756, 0, 0.8437], ["Mg", "2a", 0, 0, 0], ["Mg", "8j", 0.0533, 0.2509, 0.3564], ["Zn", "4i", 0.2248, 0, 0.3779], ["Zn", "4i", 0.3808, 0, 0.3214]], "relaxed_in": "r²SCAN", "starting_structure": "a calculated one from the Alexandria database"}, "values": {"filled_shells": {"Ba 5p": {"electrons_per_atom": 6.0, "centre_eV": -14.09, "lower_mark_eV": -14.2, "upper_mark_eV": -14.0}, "Zn 3d": {"electrons_per_atom": 10.0, "centre_eV": -7.48, "lower_mark_eV": -7.9, "upper_mark_eV": -7.2}}, "states_at_the_fermi_level_per_eV_per_atom": 0.55, "mean_states_per_eV_per_atom_in_ranges_from_the_fermi_level": {"−1.5 to 0 eV": 0.47, "−0.3 to 0 eV": 0.54, "0 to 0.3 eV": 0.53, "0 to 1.5 eV": 0.52}, "shares_at_the_fermi_level_percent": {"Ba 5d": 33, "the rest": 67}, "states_at_the_fermi_level_per_eV_per_atom_of_its_element": {"Ba 5d": 0.99, "Zn 3d": 0.005}}, "ground_state": {"method": "r²SCAN", "program": "our DFT code", "energy_above_hull_meV_per_atom": 54, "magnetic_order": "none"}, "notes_on_the_results": {"notes": ["Within 1.5 eV of the Fermi level the density of states, per eV and atom and averaged over about 0.1 eV, is highest (0.61) at +0.70 eV. Within 1.5 eV of the Fermi level it is lowest (0.33) at the lower end of that range.", "The rest of the states lies in shells that aren't named, such as most elements' outer s, or in no orbital, as between the atoms. At the Fermi level it is so large that the named shells are a poor description. Most metals' empty p shells aren't projected on, so their neighbours' counts and shares take in part of that weight."]}, "run_times": {"this_property": ["Our DFT code, r²SCAN single point with density of states, 2 runs (11 atoms, 7×7×7 k-mesh, 13×13×13 k-mesh for the density of states): 2.4 to 2.6 min each on 16 vCPUs (Intel Xeon).", "Of these, the runs added for the analysis of the shells (methods run: r²SCAN) used 38 vCPU-minutes.", "Of these, the runs added for the analysis of the Fermi level (methods run: r²SCAN) used 41 vCPU-minutes.", "A calculation may also rest on runs that weren't added for it."]}}